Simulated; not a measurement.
{"material": "amorphous H₃₇Si₃₇N₂₆ at 2.243 g/cm³", "family": "covalent amorphous films", "design": {"base": "Si", "second": "H", "second_percent": 37, "third": "N", "third_percent": 26, "fourth": null, "fourth_percent": 0, "packing": 93}, "nominal_atomic_percent": {"H": 37.0, "N": 26.0, "Si": 37.0}, "method": "One cell of this glass, which learned potentials quenched from the melt and DFT then relaxed. One cell's values scatter about the glass's. Springs hindered gas molecules from forming while it was hot, and where there is Si they also hinder any O from bonding to C or H. The density is an input. So fast a quench leaves far more dangling bonds than a real film has, and the composition may really crystallise or unmix. VASP then calculated the cells in r²SCAN+rVV10 at one k-point, without spin. A cell counts as relaxed if no force is over 0.15 eV/Å. A learned potential proposes how the ions follow a strain or a field, and directions in which it slides are pinned. That can leave one cell's modulus a fifth too high. The moduli are Voigt's averages, an upper bound. Neighbours are counted within 0.4 Å of the sum of their covalent radii but not across four-membered rings, and their means are over the atoms other than hydrogen. The mean bond length averages each kind of bond's median, and leaves out bonds to hydrogen. The formation energy is from the elements' crystals and molecules, whose runs had their own cutoff and k-meshes, with no correction. The electrons' responses are plain r²SCAN's. The spectrum is of independent electrons on a finer mesh, with the empty bands raised by HSE06's shift. The index is at 633 nm, from ε∞ in a finite field, with that spectrum's dispersion. A defect's absorption can pull a cell's index below √ε∞.", "check_against_measurements": {"summary": "Against measurements on deposited films, at their measured densities, this method's mean error, and its root-mean-square error in a change, were: Young's modulus 15% high and 31% (9 cases, and 4 with no value); index 31% high and 76% (10 cases, and 7 with no value); dielectric constant κ 4% low and 23% (13 cases, and 1 with no value). Over amorphous materials of all sorts, they were 1% high and 2% for 50 bond lengths, and 1% high and 13% for 53 coordination numbers. The index did no better than predicting no change. No formation energy or thermal conductivity was compared.", "properties": {"Young's modulus": {"bar": "missed, with an error in a change of 31%, against a bar of 22% and 143% for predicting no change", "least_change_taken_as_resolved": "37%"}, "dielectric constant κ": {"bar": "missed, with an error in a change of 23%, against a bar of 15% and 40% for predicting no change", "least_change_taken_as_resolved": "27%"}, "mean bond length": {"bar": "missed, with an error in a change of 2.7% among films, against a bar of 2% and 22% for predicting no change", "least_change_taken_as_resolved": "4%"}, "mean coordination number": {"bar": "missed, with an error in a change of 13% (15% among films), against a bar of 10% and 69% for predicting no change", "least_change_taken_as_resolved": "17%"}}, "failed": {"refractive index": "an error in a change of 76%, against a bar of 3.5% and 18% for predicting no change"}}, "atoms_in_the_cell": {"H": 49, "N": 35, "Si": 49}, "density_g_per_cm3": 2.243, "youngs_modulus_gpa": 98.397, "mean_coordination": 3.631, "mean_bond_length_angstrom": 1.848, "formation_energy_ev_per_atom": -0.467, "pressure_gpa": 2.853, "static_dielectric_constant": 6.811, "refractive_index": 2.145, "bulk_modulus_gpa": 68.89, "shear_modulus_gpa": 38.986, "electronic_dielectric_constant": 4.342, "hse06_gap_between_levels_at_gamma_ev": 3.532, "failures": [], "structure_from_the_learned_potential": {"cubic_cell_side_angstrom": 11.235, "positions_angstrom": {"H": [[4.039, 2.937, 1.314], [2.861, 10.074, 7.164], [6.434, 3.792, 7.891], [9.356, 6.103, 4.45], [7.623, 8.597, 1.846], [3.559, 8.235, 11.13], [11.191, 7.636, 7.006], [9.603, 9.424, 6.949], [5.395, 1.981, 2.832], [4.548, 0.689, 4.788], [6.93, 9.631, 5.958], [1.138, 7.615, 2.545], [1.817, 1.622, 5.555], [2.538, 2.03, 7.361], [0.438, 9.928, 7.169], [4.311, 0.776, 7.887], [5.677, 2.438, 6.746], [10.485, 0.594, 6.453], [9.942, 10.035, 4.244], [7.711, 2.277, 2.457], [6.856, 7.633, 6.471], [6.295, 4.045, 4.111], [3.15, 5.812, 2.825], [2.592, 10.718, 4.626], [1.424, 7.931, 0.332], [5.07, 9.943, 9.111], [6.912, 2.244, 4.681], [8.033, 4.26, 3.668], [9.466, 8.821, 0.981], [0.973, 9.521, 3.314], [5.449, 6.707, 10.881], [1.326, 8.577, 5.806], [2.401, 10.797, 2.159], [6.401, 10.963, 3.677], [2.445, 4.678, 1.598], [8.182, 10.51, 2.868], [4.774, 8.753, 6.495], [9.102, 8.925, 9.645], [3.981, 7.378, 9.168], [5.647, 8.417, 1.016], [9.146, 4.145, 8.485], [2.07, 11.226, 0.106], [0.397, 10.649, 5.361], [4.961, 5.245, 1.261], [3.644, 4.531, 10.978], [3.961, 2.259, 5.771], [6.72, 10.444, 1.593], [4.25, 0.399, 0.944], [11.054, 5.633, 2.479]], "N": [[1.095, 6.173, 4.741], [2.151, 4.161, 6.194], [2.853, 3.066, 3.669], [6.074, 3.941, 10.353], [8.677, 11.177, 11.185], [3.326, 7.859, 4.469], [8.791, 2.55, 6.487], [11.139, 1.384, 10.912], [8.044, 6.768, 10.632], [6.731, 1.419, 8.93], [11.179, 9.884, 10.675], [6.293, 6.246, 8.562], [9.311, 1.329, 4.049], [1.714, 8.643, 9.035], [4.018, 4.617, 8.421], [8.885, 4.048, 4.164], [4.527, 4.791, 5.683], [0.183, 3.37, 4.396], [2.722, 6.758, 7.033], [0.877, 0.979, 3.33], [2.006, 3.009, 9.718], [8.667, 2.745, 10.678], [1.468, 0.305, 8.857], [11.11, 4.272, 11.022], [9.359, 0.697, 8.74], [6.363, 1.44, 0.365], [1.544, 2.354, 1.237], [10.172, 2.746, 1.887], [10.43, 4.838, 6.437], [7.491, 5.171, 6.201], [11.19, 2.618, 8.002], [1.904, 5.867, 9.613], [8.877, 7.079, 7.897], [10.503, 11.079, 1.874], [10.774, 7.069, 10.081]], "Si": [[6.936, 2.441, 10.308], [4.775, 8.693, 5.012], [9.462, 1.254, 10.361], [6.109, 5.143, 5.093], [0.236, 6.761, 3.35], [7.154, 11.028, 6.367], [0.633, 4.66, 5.458], [9.959, 2.89, 3.567], [2.086, 7.36, 5.527], [2.604, 7.204, 8.704], [8.895, 4.2, 5.885], [9.486, 11.057, 3.269], [9.197, 7.457, 9.568], [6.414, 9.642, 9.691], [5.681, 1.218, 7.553], [10.572, 4.279, 8.072], [6.488, 7.234, 9.982], [9.796, 7.975, 6.685], [9.906, 10.149, 0.574], [9.955, 1.597, 7.378], [6.388, 2.393, 1.823], [0.151, 1.384, 1.769], [1.527, 1.99, 8.384], [2.928, 4.47, 9.722], [8.16, 5.766, 0.863], [2.773, 3.294, 1.965], [3.839, 10.633, 1.941], [7.77, 0.015, 8.531], [1.438, 2.234, 4.274], [0.885, 2.884, 11.003], [9.536, 7.571, 4.308], [8.082, 1.54, 5.238], [4.964, 10.775, 3.966], [0.927, 0.024, 10.441], [0.662, 8.354, 10.389], [0.218, 5.506, 9.795], [3.374, 5.175, 6.913], [6.168, 4.512, 0.806], [6.963, 11.049, 0.28], [4.186, 8.488, 1.203], [3.892, 7.059, 3.016], [7.931, 7.395, 2.641], [1.637, 10.047, 7.982], [3.471, 3.501, 5.192], [7.384, 6.522, 7.274], [5.717, 4.641, 8.812], [9.598, 3.796, 0.572], [1.196, 10.711, 4.133], [6.034, 7.072, 3.87]]}}, "structure_relaxed_by_dft": {"cubic_cell_side_angstrom": 11.235, "positions_angstrom": {"H": [[4.031, 2.993, 1.319], [2.796, 10.067, 7.105], [6.476, 3.749, 7.859], [9.363, 6.107, 4.464], [7.616, 8.572, 1.807], [3.568, 8.213, 11.107], [11.164, 7.662, 6.96], [9.546, 9.476, 6.889], [5.317, 2.011, 2.787], [4.501, 0.771, 4.739], [6.957, 9.672, 5.798], [1.169, 7.652, 2.547], [1.807, 1.635, 5.595], [2.557, 2.014, 7.345], [0.352, 9.894, 7.218], [4.293, 0.682, 7.953], [5.54, 2.436, 6.845], [10.505, 0.601, 6.421], [10.069, 10.127, 4.36], [7.659, 2.229, 2.515], [6.825, 7.655, 6.467], [6.302, 4.134, 4.023], [3.158, 5.821, 2.812], [2.672, 10.701, 4.543], [1.457, 7.884, 0.332], [5.072, 9.894, 9.148], [6.863, 2.31, 4.738], [8.026, 4.26, 3.683], [9.489, 8.802, 1.052], [0.952, 9.523, 3.354], [5.447, 6.714, 10.889], [1.313, 8.581, 5.867], [2.34, 10.781, 2.093], [6.373, 11.067, 3.63], [2.374, 4.687, 1.62], [8.219, 10.441, 2.977], [4.778, 8.846, 6.465], [9.122, 8.928, 9.667], [4.005, 7.371, 9.189], [5.636, 8.455, 1.012], [9.15, 4.191, 8.522], [2.136, 11.223, 0.068], [0.554, 10.669, 5.463], [4.948, 5.217, 1.22], [3.658, 4.512, 11.004], [3.957, 2.24, 5.781], [6.76, 10.415, 1.631], [4.188, 0.431, 0.879], [11.085, 5.668, 2.463]], "N": [[1.109, 6.19, 4.74], [2.155, 4.176, 6.192], [2.848, 3.046, 3.676], [6.082, 3.894, 10.332], [8.702, 11.135, 11.176], [3.312, 7.888, 4.465], [8.789, 2.558, 6.497], [11.152, 1.359, 10.918], [8.061, 6.735, 10.613], [6.751, 1.366, 8.913], [11.211, 9.867, 10.719], [6.317, 6.208, 8.558], [9.272, 1.357, 4.054], [1.716, 8.631, 9.033], [4.039, 4.599, 8.418], [8.887, 4.066, 4.173], [4.54, 4.776, 5.676], [0.189, 3.39, 4.389], [2.748, 6.762, 7.034], [0.853, 0.971, 3.369], [2.02, 2.988, 9.715], [8.677, 2.704, 10.673], [1.436, 0.294, 8.84], [11.113, 4.249, 11.008], [9.37, 0.668, 8.728], [6.388, 1.405, 0.367], [1.542, 2.332, 1.248], [10.167, 2.752, 1.895], [10.435, 4.835, 6.444], [7.481, 5.194, 6.18], [11.185, 2.616, 8.005], [1.926, 5.843, 9.599], [8.865, 7.129, 7.879], [10.485, 11.095, 1.905], [10.79, 7.052, 10.066]], "Si": [[6.949, 2.392, 10.289], [4.747, 8.776, 4.979], [9.48, 1.216, 10.349], [6.103, 5.178, 5.067], [0.257, 6.796, 3.344], [7.138, 11.028, 6.358], [0.635, 4.681, 5.457], [9.953, 2.903, 3.578], [2.092, 7.38, 5.538], [2.631, 7.202, 8.708], [8.889, 4.21, 5.898], [9.511, 11.055, 3.342], [9.213, 7.46, 9.559], [6.429, 9.611, 9.719], [5.64, 1.168, 7.573], [10.572, 4.275, 8.076], [6.495, 7.202, 9.976], [9.773, 8.028, 6.655], [9.928, 10.131, 0.617], [9.954, 1.582, 7.37], [6.372, 2.371, 1.818], [0.139, 1.385, 1.794], [1.531, 1.982, 8.368], [2.957, 4.446, 9.729], [8.148, 5.752, 0.855], [2.751, 3.301, 1.978], [3.792, 10.667, 1.898], [7.791, 11.189, 8.518], [1.427, 2.23, 4.303], [0.897, 2.861, 11.004], [9.547, 7.57, 4.299], [8.045, 1.582, 5.245], [4.929, 10.854, 3.918], [0.957, 0.007, 10.444], [0.684, 8.335, 10.404], [0.242, 5.487, 9.796], [3.388, 5.174, 6.914], [6.163, 4.487, 0.774], [6.992, 11.013, 0.307], [4.166, 8.508, 1.187], [3.874, 7.087, 3.01], [7.921, 7.391, 2.644], [1.595, 10.031, 7.968], [3.475, 3.484, 5.198], [7.378, 6.544, 7.261], [5.746, 4.597, 8.783], [9.592, 3.77, 0.567], [1.239, 10.707, 4.165], [6.011, 7.129, 3.879]]}}, "run_times": ["melt and quenches on learned NEPs in LAMMPS, and an anneal on PET-MAD-S 1.6, 6 runs (133 to 137 atoms): 6,044 to 6,354 s each on 4 vCPUs (AMD EPYC).", "r²SCAN+rVV10 relaxation in VASP, 6 runs (133 to 137 atoms): 239 to 2,173 s each on 16 vCPUs (AMD EPYC, Intel Xeon).", "r²SCAN response to a field in VASP, 4 runs (133 to 137 atoms): 723 to 948 s each on 16 vCPUs (AMD EPYC, Intel Xeon).", "r²SCAN+rVV10 force constants in VASP, 4 runs (133 to 137 atoms): 662 to 788 s each on 16 vCPUs (AMD EPYC, Intel Xeon).", "r²SCAN+rVV10 elastic constants in VASP, 6 runs (133 to 137 atoms): 945 to 2,905 s each on 16 vCPUs (AMD EPYC).", "HSE06 levels in VASP, 4 runs (133 to 137 atoms): 116 to 157 s each on 16 vCPUs (AMD EPYC, Intel Xeon).", "r²SCAN optical spectrum in VASP, 4 runs (133 to 137 atoms): 353 to 537 s each on 16 vCPUs (AMD EPYC, Intel Xeon)."]}